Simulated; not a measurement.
{"formula": "CuInS2", "space_group": "I-42d", "property": "the elastic constants, and the bulk, shear and Young's moduli, in a hybrid", "method": {"name": "small strains in a hybrid, starting from the crystal as relaxed in r²SCANh", "program": "dft", "run_in": "r²SCANh", "as_run": ["The DFT code strained the relaxed crystal in r²SCANh. Its stresses are corrected for a coarse k-mesh by runs of r²SCAN."], "in_general": "The crystal is strained slightly along each independent direction, in the hybrid that relaxed it and its own magnetic order. Each cell's atoms are relaxed on a coarse k-mesh, and r²SCAN's change of stress on a fine one corrects for that, except in a magnetic or correlated insulator, or where a strain nearly closes r²SCAN's gap. The moduli are Hill's means at 0 K. The DFT code relaxes the crystal and each strained cell's atoms, and gives the stresses. Our own scripts combine them and fit the constants."}, "notes": ["The DFT code strained the relaxed crystal in r²SCANh. Its stresses are corrected for a coarse k-mesh by runs of r²SCAN."], "structure": {"cell": {"a": 5.517, "c": 11.137}, "sites": [["Cu", "4a", 0, 0, 0], ["In", "4b", 0, 0, 0.5], ["S", "8d", 0.2251, 0.25, 0.125]], "relaxed_in": "r²SCANh", "starting_structure": "a measured one from the Crystallography Open Database"}, "values": {"bulk_modulus_in_GPa": 74, "shear_modulus_in_GPa": 28, "Young's_modulus_in_GPa": 74}, "notes_on_the_results": {"notes": ["Elastic constants in GPa (atoms relaxed under strains of about 1%, x along a and y in the plane of a and b): C₁₁ = 94.3, C₁₂ = 62.3, C₁₃ = 63.6, C₃₃ = 97.3, C₄₄ = 40.4, C₆₆ = 38.2.", "A polycrystal, by Hill's mean: bulk modulus 73.8 GPa, shear modulus 27.6 GPa, Young's modulus 73.6 GPa, Poisson's ratio 0.33.", "Held at the hybrid's lattice and not its own, and with its atoms relaxed, r²SCAN gives a bulk modulus of 74.0 GPa and a shear modulus of 27.2 GPa."]}, "run_times": {"this_calculation": ["r²SCAN relaxation in a fixed cell for the elastic constants, 5 runs (8 atoms, 12×12×12 k-mesh): from 40 s (3 steps) to 4.2 min (5 steps) on 16 vCPUs, summing to 10 min.", "r²SCANh relaxation in a fixed cell for the elastic constants, 4 runs (8 atoms, 75 k-points): from 70 s to 5.0 min (both of those: 2 steps) on 16 vCPUs, summing to 12 min.", "r²SCAN single point for the elastic constants, 4 runs (8 atoms, 75 k-points): 10 to 13 s each on 4 vCPUs (Intel Xeon), summing to 46 s.", "r²SCAN single point for the elastic constants, 4 runs (8 atoms, 12×12×12 k-mesh): 16 to 53 s each on 16 vCPUs, summing to 2.0 min.", "Together these used 6.6 vCPU-hours."]}}